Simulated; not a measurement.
{"property": "capture of carriers at a defect's level", "host": "α-quartz SiO₂", "formula": "SiO2", "space_group": "P3_221", "defect": "Ge on a site of Si next to S on a site of O", "symbol": "Ge_Si–S_O", "level": "(+1/0)", "series": ["Capture at the levels of Ge_Si–S_O in α-quartz SiO₂", "Capture at the (+1/0) level of Ge_Si in α-quartz SiO₂, alone and with a neighbouring defect", "Capture at the (+1/0) level of S_O in α-quartz SiO₂, alone and with a neighbouring defect"], "method": "Every value is calculated by DFT, and not measured, in our plane-wave PAW DFT code. Each is under its method's name: the screened hybrid HSE06; DD-r²SCAN, which is r²SCAN with a share of 1/ε∞ = 0.417 of unscreened exact exchange; the middle-range hybrid HISS; or plain r²SCAN, whose gap is too narrow. The cell has 144 sites, on r²SCAN's lattice, with one mean-value k-point and smooth cutoffs centred on 510 eV (HSE06 and HISS) and 540 eV (DD-r²SCAN and r²SCAN). Each charge's start came from a search of many sites, shapes and spins in r²SCAN and HSE06, on an earlier build. HSE06 relaxed those starts. To find two states that a downhill path joins, one charge's structure is then given the other charge and relaxed. Each method relaxed both states at those spins, and followed each along the line through the minima, with closed shells kept unpolarised. Lower electronic states were searched for at both minima's structures, and not at the other points. The points take a looser SCF tolerance than the default, which moved a test's energy by under 0.2 meV. Where the carrier leaves its orbital on the defect, the difference of the two curves is extended as a straight line. Levels have Kumagai and Oba's correction (Phys. Rev. B 89, 195205), and count from that method's own band edges. The ions beyond the cell are added, as a second vibration that a point charge displaces, to the relaxation energies, Huang–Rhys factors, light, barriers and cross-sections. Cross-sections follow Alkauskas, Yan and Van de Walle (Phys. Rev. B 90, 075202), on each method's anharmonic curves. All take HSE06's electron–phonon coupling with the bands within 26 meV of the edge, uncorrected for the cell's charge, and a point charge's Sommerfeld factor at HSE06's harmonic mean mass. That analysis is by our own code. There is no spin–orbit coupling, dispersion term, vibrational entropy or narrowing of the gap by vibrations.", "lab_check": {"result": "This kind missed most of the marks that were set before it was compared with measurements. Only its levels passed. The figures are HSE06's, mostly for Si, Ge and GaN, and no gate oxide or silicon nitride was checked.", "levels": "Passed in HSE06 and DD-r²SCAN, and missed in the other two. 55 of 57 were found, and missed by 0.13 eV on average (10% of the gap), and by up to 0.67. DD-r²SCAN's missed by 0.13, HISS's by 0.18 and r²SCAN's by 0.28. Differences within a host missed by 0.14 eV, which is 90% of their mean size, though those over 0.2 eV had the right sign in 93% of pairs. The only three in oxides (Ga₂O₃ and ZnO) were all about 0.4 eV too shallow (34 to 71% of their depth). HSE06's gaps of GaN and AlN are 8% too narrow, and the other hybrids' 5 to 16% too wide. Oxides' gaps may be further off.", "relaxation_energies": "Missed. 20 were too large by 0.17 eV on average (53% of the measured mean), as an offset and not a factor, and the other hybrids' were larger still. In GaN about 0.07 eV of that comes from how the measured ones are defined. Changes within a host were good to 28%, and those over 0.1 eV had the right sign in 96% of pairs. Ten phonon energies were 37% too low, largely as they leave out the ions beyond the cell.", "light": "Missed. All 16 energies were too low, by 0.45 eV on average (17%; DD-r²SCAN's missed by 12% and HISS's by 11%) and by up to 1.3 in ZnO, though changes over 0.2 eV within a host all had the right sign. Ten widths in GaN were within 11% on average, but their order was unreliable.", "cross_sections": "Missed badly. 30 of 44 got a value. The 16 that release under three times their relaxation energy were off by a median factor of 10, and by up to 10⁵. The other 14 were off by a median factor of about 6,000, and by up to 10¹⁰ or more, nearly all too low, as were all 7 at attractive centres.", "barriers": "Missed. The cross-sections' own had a value for only 11, which missed by 0.02 eV on average, or as much as their size. Of the 16 classical barriers on the curves, 8 were under 0.1 eV, and the rest were 0.12 to 2.3 eV. So a high barrier or a small cross-section here doesn't show that the real capture is slow."}, "known_error": "A random sample, of 69 levels of 25 defects, was repeated in HSE06 in a cell about twice as large, at one k-point. In gaps over 2 eV the levels moved by 0.3% of the gap on average, the relaxation energies by 1.5% of their mean and the barriers by 5% of theirs. In narrower gaps those were 1.3%, 7% and 27%, the last mostly in a few cases. Cross-sections typically moved under twofold, but at worst by over 10⁵ (in Ge). By the later, fuller set of those repeats, about one in nine distances between the minima, and one in seven Huang–Rhys factors, moved by 10% or more. Searching 26 crossings in all coordinates changed their barriers by about 20% of their mean, and lowered 5 by over 0.1 eV. In a small cell, VASP's HSE06 repeated 172 sums of the two relaxation energies to 0.3% of their mean in the wider gaps, and to 0.5% in the narrower. In one more it ended in another electronic state, and was 55% higher. A barrier that rests on an extended curve is rough. Searching 61 defects again, with three times the random moves, found a lower state at 7 of their 183 stable charges (4%).", "definitions": "Q is the mass-weighted distance along the straight line from the higher charge's minimum (x = 0) to the lower's (x = 1). A charge's relaxation energy is its energy at the other's structure above its own minimum. Its phonon energy is from the cell's curvature along Q about that minimum, and its Huang–Rhys factor counts the phonons in its relaxation. A barrier on the curves is the least classical energy at which the two states meet, with the carrier at its band's edge. Tunnelling or a crossing off the line can make a real activation energy far lower, and a repulsive centre's field adds to it. Marcus's is (released − λ)²/4λ, for the mean relaxation energy λ, where the two are within twofold. A capture is inverted if it releases more than the final charge's relaxation energy. Light's energies are vertical ones, between the level and that band's edge. They're given where they lie in the gap and both charges keep the carrier on the defect, and don't show that it glows. A width is at half height, for a Gaussian. It takes one vibration along the line for all those in the cell, and so is narrower than they would give wherever soft and stiff ones both take part. A cross-section is for direct capture by many phonons alone, into one final structure, and is the coefficient over √(3kT/m), with the density-of-states mass. It leaves out capture through excited or hydrogen-like states, other vibrations, Auger capture and light, so a real one can be far larger. The carrier is taken to be in its band, though many oxides trap holes by themselves. A host's atom between the sites, with an empty site beside it, has sometimes just swung aside by about 1 Å, with its bonds whole. A small v is a vacancy.", "notes_with_values_in_HSE06_unless_they_name_another_method": ["Some of these results are doubtful; see the notes after them."], "band_gap_eV": {"HSE06": 7.82, "DD-r²SCAN": 10.58, "HISS": 8.97, "r²SCAN": 6.61}, "level_above_valence_band_eV": {"HSE06": 1.35, "DD-r²SCAN": 2.98, "HISS": 1.98, "r²SCAN": 0.59}, "distance_between_the_minima_u½Å": {"HSE06": 2.07, "DD-r²SCAN": 2.1, "HISS": 2.09, "r²SCAN": 1.97}, "longest_move_of_an_atom_Å": {"HSE06": 0.14, "DD-r²SCAN": 0.14, "HISS": 0.13, "r²SCAN": 0.15}, "part_of_each_relaxation_energy_from_ions_beyond_the_cell_eV": 0.33, "states": [{"charge": 1, "net_spin_μB": 1, "structure_in_HSE06": "One Ge lies on a 4-fold site of Si, with 3 O at 1.70 to 1.72 Å and 1 S at 2.25 Å. One S lies 0.68 Å from a 2-fold site of O, with 1 Si at 2.18 Å, 1 Ge at 2.25 Å and 1 O at 2.82 Å. Those two atoms are 2.25 Å apart.", "relaxation_is_a_rough_one_from_an_extended_curve_in": "r²SCAN", "relaxation_energy_eV": {"HSE06": 1.0, "DD-r²SCAN": 1.12, "HISS": 1.1, "r²SCAN": 0.84}, "phonon_energy_meV": {"HSE06": 36, "DD-r²SCAN": 37, "HISS": 37, "r²SCAN": 34}, "Huang_Rhys_factor": {"HSE06": 21.0, "DD-r²SCAN": 24.0, "HISS": 23.0, "r²SCAN": 18.0}}, {"charge": 0, "net_spin_μB": 0, "structure_in_HSE06": "One Ge lies on a 4-fold site of Si, with 3 O at 1.72 to 1.74 Å and 1 S at 2.14 Å. One S lies 0.68 Å from a 2-fold site of O, with 1 Si at 2.08 Å and 1 Ge at 2.14 Å. Those two atoms are 2.14 Å apart.", "relaxation_energy_eV": {"HSE06": 1.09, "DD-r²SCAN": 1.18, "HISS": 1.17, "r²SCAN": 1.0}, "phonon_energy_meV": {"HSE06": 40, "DD-r²SCAN": 42, "HISS": 42, "r²SCAN": 39}, "Huang_Rhys_factor": {"HSE06": 22.0, "DD-r²SCAN": 23.0, "HISS": 23.0, "r²SCAN": 20.0}}], "electron_capture": {"reaction": "Ge_Si–S_O(+1) + e⁻ → Ge_Si–S_O(0)", "centre": "attractive", "energy_released_eV": {"HSE06": 6.47, "DD-r²SCAN": 7.6, "HISS": 6.99, "r²SCAN": 6.01}, "barrier_on_the_curves_eV": {"HSE06": "over 2.5", "DD-r²SCAN": "over 2.5", "HISS": "over 2.5", "r²SCAN": "over 2.5"}, "Marcus's_barrier_eV": {"HSE06": "over 2.5", "DD-r²SCAN": "over 2.5", "HISS": "over 2.5", "r²SCAN": "over 2.5"}, "emitted_light_eV": {"HSE06": 5.38, "DD-r²SCAN": 6.42, "HISS": 5.82, "r²SCAN": 5.02}, "its_width_at_0_K_eV": {"HSE06": 0.63, "DD-r²SCAN": 0.65, "HISS": 0.64, "r²SCAN": 0.61}, "absorbed_light_that_frees_the_carrier_eV": {"HSE06": 7.47, "DD-r²SCAN": 8.72, "HISS": 8.09}, "doubts_on_the_cross_section": "In HSE06 the capture releases over three times its relaxation energy, where one vibration gives far too little, and other routes usually take over. The coupling along the line is very weak, as it is where symmetry forbids it, so other vibrations, or a band just past the edge, may carry the capture. An attractive centre often captures much faster through its hydrogen-like states.", "direct_multiphonon_cross_section_at_300_K_cm²": {"HSE06": "under 1e-24", "DD-r²SCAN": "under 1e-24", "HISS": "under 1e-24", "r²SCAN": "under 1e-24"}, "in_HSE06": {"coupling_eV_per_u½Å": 0.0015, "coupling_taken_at": "Ge_Si–S_O(0)", "Sommerfeld_factor_at_300_K": 25.0}}, "hole_capture": {"reaction": "Ge_Si–S_O(0) + h⁺ → Ge_Si–S_O(+1)", "centre": "neutral", "energy_released_eV": {"HSE06": 1.35, "DD-r²SCAN": 2.98, "HISS": 1.98, "r²SCAN": 0.59}, "barrier_rests_on_an_extended_curve_in": "r²SCAN", "barrier_on_the_curves_eV": {"HSE06": 0.04, "r²SCAN": 0.02}, "Marcus's_barrier_eV": {"HSE06": 0.02, "DD-r²SCAN": 0.72, "HISS": 0.16, "r²SCAN": 0.03}, "emitted_light_eV": {"HSE06": 0.35, "DD-r²SCAN": 1.86, "HISS": 0.88}, "its_width_at_0_K_eV": {"DD-r²SCAN": 0.63, "HISS": 0.62}, "absorbed_light_that_frees_the_carrier_eV": {"HSE06": 2.44, "DD-r²SCAN": 4.16, "HISS": 3.15, "r²SCAN": 1.59}, "direct_multiphonon_cross_section_at_300_K_cm²": {"HSE06": 1.5e-16, "DD-r²SCAN": 4.6e-22, "HISS": 7.8e-18, "r²SCAN": 1.8e-16}, "its_range_among_the_hybrids_in_decades": 5.5, "in_HSE06": {"coupling_eV_per_u½Å": 0.004, "coupling_taken_at": "Ge_Si–S_O(+1)", "Sommerfeld_factor_at_300_K": 1.0, "coefficient_at_300_K_cm³_per_s": 8.7e-10, "cross_section_cm²": {"150 K": 2e-16, "450 K": 1.4e-16}, "its_activation_energy_near_300_K_eV": -0.01}}, "agreement_between_methods": {"the_level_lies": {"in the gap's lower half": "HSE06, DD-r²SCAN, HISS and r²SCAN"}, "the_lower_barrier_on_the_curves_is": {"the hole's": "HSE06, DD-r²SCAN, HISS and r²SCAN"}, "the_electron's_capture_is": {"inverted": "HSE06, DD-r²SCAN, HISS and r²SCAN"}, "the_hole's_capture_is": {"inverted": "HSE06, DD-r²SCAN and HISS", "not inverted": "r²SCAN"}, "range_of_λ_among_the_hybrids_as_percent_of_its_mean": 10}, "atoms_in_HSE06": {"orbital_that_takes_the_carrier": "By Löwdin's projections at x = 0.5 and one k-point, which can make like atoms differ, it has 78% on S1 (mostly p), and 1% on the half of the atoms that is furthest from the defect.", "bonds_and_near_distances_that_change_most_Å_from_+1_to_0": ["Ge1–S1 2.251 → 2.136", "Si1–S1 2.183 → 2.081", "O2–Ge1 1.707 → 1.735", "O1–Ge1 1.701 → 1.724", "Si1–O5 1.578 → 1.601", "O3–Ge1 1.716 → 1.739"], "columns": "atom | place at x = 0, in Å from the defect's middle | move to x = 1, in Å | moments at x = 0 and 1, in μB | Bader charges likewise", "nearest_atoms": ["Ge1 | 0.55 0.62 -0.76 | -0.07 -0.05 0.08 | 0.02 0.00 | 2.44 2.37", "S1 | -0.55 -0.62 0.76 | -0.01 0.01 0.00 | 0.77 0.00 | -0.53 -1.11", "O1 | -0.23 2.08 -1.16 | 0.02 0.00 0.01 | 0.00 0.00 | -1.46 -1.49", "O2 | 2.04 0.90 0.02 | 0.02 -0.03 -0.06 | 0.01 0.00 | -1.46 -1.50", "O3 | 0.50 -0.51 -2.05 | 0.08 0.10 -0.06 | 0.02 0.00 | -1.46 -1.50", "Si1 | -2.44 0.31 1.30 | 0.09 0.00 -0.03 | 0.03 0.00 | 3.26 3.25", "O4 | -0.71 -3.44 0.15 | 0.01 -0.12 -0.03 | 0.03 0.00 | -1.66 -1.68", "O5 | -2.06 1.40 2.38 | -0.10 0.05 0.00 | 0.03 0.00 | -1.66 -1.68"]}, "curves_in_HSE06": {"columns": "x | Q in u½Å | the cell's energy in eV above its own minimum, of Ge_Si–S_O(+1) | of Ge_Si–S_O(0). Brackets mark a point that the curve leaves out, as one charge's electrons are changing their state there or before it, and a dash one that wasn't obtained.", "points": ["-2.04 | -4.21 | 2.602 | 6.290", "-1.49 | -3.08 | 1.399 | 4.335", "-0.97 | -2.01 | 0.596 | 2.785", "-0.46 | -0.96 | 0.137 | 1.580", "0.00 | 0.00 | 0.000 | 0.761", "0.25 | 0.52 | 0.041 | 0.436", "0.50 | 1.03 | 0.165 | 0.197", "0.75 | 1.55 | 0.373 | 0.050", "1.00 | 2.07 | 0.667 | 0.000", "1.42 | 2.93 | 1.339 | 0.149", "1.84 | 3.79 | (2.139) | 0.612", "2.25 | 4.65 | – | 1.412", "2.68 | 5.53 | – | 2.612"]}, "host_crystal": {"primitive_cell_Å": ["4.9192 0.0000 0.0000", "-2.4596 4.2602 0.0000", "0.0000 0.0000 5.4160"], "supercell_matrix": [[-2, 1, 0], [-2, -3, 0], [2, 1, 2]], "nearest_image_Å": 13, "means_over_directions_in_r²SCAN": {"optical_permittivity": 2.4, "static_permittivity": 4.5, "mean_longitudinal_optical_phonon_meV": 124}, "masses_of_one_band_and_valley_in_HSE06": {"electron": {"density_of_states": 0.49, "harmonic_mean": 0.49}, "hole": {"density_of_states": 4.2, "harmonic_mean": 3.0}}}, "notes_on_the_results": {"notes_with_values_in_HSE06_unless_they_name_another_method": ["A level that involves a strongly relaxed state can depend on the cell. "]}, "run_times": ["HSE06 relaxation and search for lower electronic states in our DFT code, 3 runs (144 atoms): 19 to 34 s each on one H100.", "HSE06 in our DFT code: both charges' relaxations, the points of both curves, and the searches for lower electronic states (144 atoms): 120 s on one H100.", "HSE06 relaxation of the perfect supercell, and band edges in the primitive cell, in our DFT code (144 atoms): 15 s on one H200.", "HSE06 electron–phonon couplings with the band edges in our DFT code (144 atoms): 106 s on one H100.", "DD-r²SCAN in our DFT code: both charges' relaxations, the points of both curves, and the searches for lower electronic states (144 atoms): 200 s on one H100.", "DD-r²SCAN relaxation of the perfect supercell, and band edges in the primitive cell, in our DFT code (144 atoms): 14 s on one H200.", "HISS in our DFT code: both charges' relaxations, the points of both curves, and the searches for lower electronic states (144 atoms): 180 s on one H100.", "HISS relaxation of the perfect supercell, and band edges in the primitive cell, in our DFT code (144 atoms): 24 s on one H200.", "r²SCAN in our DFT code: both charges' relaxations, the points of both curves, and the searches for lower electronic states (144 atoms): 565 s on 32 vCPUs (AMD EPYC 9755).", "r²SCAN relaxation of the perfect supercell, and band edges in the primitive cell, in our DFT code (144 atoms): 10 s on 32 vCPUs (AMD EPYC)."]}